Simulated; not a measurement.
{"formula": "CdO", "space_group": "P3m1", "property": "phonon spectrum", "method": {"name": "harmonic phonons by finite displacements in r²SCAN", "program": "The DFT code for the forces and phonopy 4.13 for the interpolation, with our own scripts for the force constants and sums", "known_error": "In our tests of r²SCAN on insulators without moments, the highest optical frequency at Γ, without any longitudinal shift, was typically 1.3% from the measured one (91 crystals) and the entropy at 298 K 1.2% (62), with nine in ten within about 6 and 4%, but one soft polar mode was 30% too low."}, "notes": ["The force constants are from frozen waves at 4 distinct wavevectors, on a superlattice that is at least 7 Å across. The softest waves were calculated again with more k-points.", "On a superlattice under 10 Å across the displacements may be off by 5% or more, since it has few of the long waves on which they rest.", "The sums over the modes are given whether or not the crystal survives to each temperature, and leave out anharmonicity and thermal expansion.", "An instability between the calculated wavevectors could be missed, as could a weak one to a uniform strain.", "The Debye temperature is that of a Debye spectrum with the same mean frequency, and can lie far from the usual one, which rests on the sound waves.", "The dispersion's lines are in the reciprocal axes of the conventional cell, and run from Γ up to the wave that doubles the primitive cell. A point with * is interpolated, which is least sure for the lowest branches, and can make a real mode imaginary. On a superlattice under 10 Å across, a low mode with * can be off by half or more, as one was in our test of HfVGe. Without the LO–TO splitting, its longitudinal modes may be too low at ζ = 0, and any interpolated point is less sure.", "The remaining notes are on the crystal's structure and ground state.", "The gap of an oxide of Zn, Cd, In or tetravalent Sn in r²SCAN is often half the real one."], "caution": "Some of these results are doubtful; see the notes after them.", "structure": {"cell": {"a": 3.618, "c": 17.248}, "sites": [["Cd", "1a", 0, 0, 0], ["Cd", "1a", 0, 0, 0.3329], ["Cd", "1a", 0, 0, 0.6662], ["Cd", "1b", "1/3", "2/3", 0.1667], ["Cd", "1b", "1/3", "2/3", 0.4991], ["Cd", "1c", "2/3", "1/3", 0.8329], ["O", "1a", 0, 0, 0.2051], ["O", "1a", 0, 0, 0.5379], ["O", "1a", 0, 0, 0.8716], ["O", "1b", "1/3", "2/3", 0.0389], ["O", "1b", "1/3", "2/3", 0.3713], ["O", "1c", "2/3", "1/3", 0.7051]], "relaxed_in": "r²SCAN", "starting_structure": "a calculated one from the Alexandria database"}, "values": {"has_imaginary_modes": false, "highest_frequency_cm-1": 474, "optical_frequencies_at_gamma_cm-1": [28, 28, 29, 29, 46, 46, 47, 47, 52, 52, 85, 85, 148, 148, 171, 322, 348, 348, 355, 355, 358, 358, 371, 371, 371, 371, 378, 378, 443, 447, 455, 456, 458], "frequencies_at_zone_boundary_cm-1": {"A": [15, 15, 15, 15, 38, 38, 40, 40, 44, 44, 50, 50, 52, 52, 120, 121, 165, 166, 349, 349, 352, 352, 363, 363, 365, 365, 375, 375, 376, 376, 425, 431, 452, 456, 457, 459], "M": [45, 57, 57, 57, 62, 63, 72, 73, 75, 79, 91, 100, 163, 168, 175, 179, 180, 181, 363, 371, 377, 381, 389, 390, 393, 401, 405, 406, 408, 413, 466, 467, 471, 473, 474, 474], "L": [48, 48, 53, 56, 65, 66, 70, 77, 77, 82, 90, 96, 165, 169, 172, 178, 181, 182, 364, 370, 378, 382, 384, 394, 397, 399, 401, 407, 410, 412, 467, 467, 470, 473, 474, 474]}, "dispersion_cm-1": {"(ζ, 0, 0)": {"ζ = 0": [0, 0, 0, 28, 28, 29, 29, 46, 46, 47, 47, 52, 52, 85, 85, 148, 148, 171, 322, 348, 348, 355, 355, 358, 358, 371, 371, 371, 371, 378, 378, 443, 447, 455, 456, 458], "ζ = 1/4*": [28, 34, 42, 45, 47, 50, 62, 63, 69, 89, 92, 114, 117, 136, 137, 158, 159, 165, 338, 365, 372, 374, 388, 389, 390, 393, 396, 403, 406, 412, 422, 433, 435, 442, 445, 447], "ζ = 1/2": [45, 57, 57, 57, 62, 63, 72, 73, 75, 79, 91, 100, 163, 168, 175, 179, 180, 181, 363, 371, 377, 381, 389, 390, 393, 401, 405, 406, 408, 413, 466, 467, 471, 473, 474, 474]}, "(ζ, ζ, 0)": {"ζ = 0": [0, 0, 0, 28, 28, 29, 29, 46, 46, 47, 47, 52, 52, 85, 85, 148, 148, 171, 322, 348, 348, 355, 355, 358, 358, 371, 371, 371, 371, 378, 378, 443, 447, 455, 456, 458], "ζ = 1/3*": [45, 45, 46, 59, 72, 84, 100, 108, 114, 121, 125, 130, 156, 162, 165, 167, 169, 169, 365, 369, 374, 382, 385, 385, 433, 433, 438, 439, 442, 445, 446, 446, 449, 453, 455, 456], "ζ = 1/2": [45, 57, 57, 57, 62, 63, 72, 73, 75, 79, 91, 100, 163, 168, 175, 179, 180, 181, 363, 371, 377, 381, 389, 390, 393, 401, 405, 406, 408, 413, 466, 467, 471, 473, 474, 474]}, "(0, 0, ζ)": {"ζ = 0": [0, 0, 0, 28, 28, 29, 29, 46, 46, 47, 47, 52, 52, 85, 85, 148, 148, 171, 322, 348, 348, 355, 355, 358, 358, 371, 371, 371, 371, 378, 378, 443, 447, 455, 456, 458], "ζ = 1/4*": [8, 8, 22, 22, 24, 34, 34, 43, 43, 49, 49, 52, 52, 63, 105, 134, 159, 169, 349, 349, 353, 353, 360, 360, 364, 368, 368, 374, 374, 377, 377, 442, 450, 456, 458, 463], "ζ = 1/2": [15, 15, 15, 15, 38, 38, 40, 40, 44, 44, 50, 50, 52, 52, 120, 121, 165, 166, 349, 349, 352, 352, 363, 363, 365, 365, 375, 375, 376, 376, 425, 431, 452, 456, 457, 459]}}, "density_of_states": {"bin_width_cm-1": 25, "percent_of_modes": [1, 8, 12, 9, 5, 2, 11, 1, 0, 0, 0, 0, 0, 0, 7, 15, 10, 8, 10]}, "mean_frequency_cm-1": 254, "mean_frequency_by_element_cm-1": {"Cd": 119, "O": 390}, "debye_temperature_of_the_mean_frequency_K": 488, "widest_gap_cm-1": 140, "branch_groups": [{"branches": 18, "range_cm-1": [0, 182], "kinetic_energy_percent": {"Cd": 93}}, {"branches": 18, "range_cm-1": [322, 474], "kinetic_energy_percent": {"O": 93}}], "zero_point_energy_meV_per_atom": 47.3, "vibrational_free_energy_meV_per_atom": {"50 K": 46, "100 K": 42, "200 K": 25, "298 K": -1, "600 K": -121, "1000 K": -337}, "vibrational_entropy_J_per_K_mol_atoms": {"50 K": 4.9, "100 K": 11.3, "200 K": 21.5, "298 K": 29.5, "600 K": 45.4, "1000 K": 57.8}, "isochoric_heat_capacity_J_per_K_mol_atoms": {"50 K": 7.0, "100 K": 11.6, "200 K": 18.2, "298 K": 21.3, "600 K": 23.9, "1000 K": 24.6}, "isochoric_specific_heat_at_298_K_J_per_g_K": 0.331, "mean_on_site_force_constant_N_per_m": {"Cd": 144, "O": 151}, "rms_displacement_along_one_axis_at_298_K_Å": {"Cd": 0.129, "O": 0.127}, "rms_displacement_along_one_axis_at_0_K_Å": {"Cd": 0.044, "O": 0.06}, "rms_displacement_by_axis_at_298_K_Å": {"Cd": {"c": 0.136, "perpendicular to c": 0.125}, "O": {"c": 0.133, "perpendicular to c": 0.123}}}, "measured": ["Measured on CdO (NaCl structure, Fm-3m): Debye temperature 255 K (diffraction, divalent-ion scattering factors, X-ray Debye-Waller factors).", "Measured on CdO (Fm-3m): Debye temperature 450 K.", "Measured on CdO (NaCl type, Fm-3m): Debye temperature 255 K (298 K, diffraction, X-ray Debye-Waller factors).", "Measured on CdO (rock-salt, Fm-3m): heat capacity 43.6 J/(mol K) (298 K).", "Measured on CdO (rock-salt, Fm-3m): heat capacity 43.4 J/(mol K), or 21.7 J/(K·mol of atoms).", "Measured on CdO (Fm-3m): heat capacity 43.1 J/(mol K) (290.4 K, crystalline).", "Measured on CdO (rocksalt, Fm-3m): highest zone-centre phonon 262 cm⁻¹ (infrared measurements).", "Measured on CdO (monteponite, Fm-3m): standard entropy 54.8 J/(mol K), or 27.4 J/(K·mol of atoms) (298.15 K).", "Measured on CdO (rock-salt): standard entropy 54.8 J/(mol K) (298 K).", "Measured on CdO (fcc, Fm-3m): standard entropy 54.8 J/(mol K) (298 K)."], "ground_state": {"method": "r²SCAN", "program": "dft", "energy_above_hull_meV_per_atom": 84, "magnetic_order": "none"}, "notes_on_the_results": {"notes": ["With so small a gap the electrons are smeared by 0.15 eV, as a metal's are, which can put some of them across it.", "The band gap in r²SCAN is too small for Born charges, so the LO–TO splitting is left out near Γ, and the top of each band of modes may be too low. So may the highest frequency, and any gap between the bands may be too wide or not be real.", "The zone's boundary is listed only where a wave doubles the cell. The softest mode there has 88% of its kinetic energy on Cd and 12% on O, and moves the atoms mostly perpendicular to c.", "The remaining notes are on the crystal's structure and ground state.", "The crystal lies 84 meV per atom above another structure of this formula, a measured one (COD 9006671) in space group Fm-3m."]}, "run_times": {"this_property": ["r²SCAN single point (12 atoms, 288 k-points): 21 s on 4 vCPUs (Intel Xeon).", "r²SCAN single point, 97 runs: from 11 s (12 atoms, 288 k-points) to 4.4 min (24 atoms, 512 k-points) on 16 vCPUs, summing to 72 min.", "phonopy, phonon spectrum and thermal properties from given force constants (12 atoms): 2 s on 4 vCPUs (AMD EPYC).", "phonopy, phonon density of states from given force constants (12 atoms): 2 s on 4 vCPUs (AMD EPYC).", "phonopy, phonon dispersion from given force constants (12 atoms): 2 s on 4 vCPUs (AMD EPYC).", "Together these used 19 vCPU-hours."]}}